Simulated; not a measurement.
{"molecule": "HfCl3(NHtBu)", "what": "The cross section and rate for the ionisation of (tert-butylamido)trichlorohafnium by electrons, with its polarisability, in the gas", "formula": "C4H10Cl3HfN", "ligands": {"NHtBu": "tert-butylamido"}, "about": "Each species is calculated as one molecule in vacuum, in its lowest form found. Molecules are chosen to fill series, and some have never been made.", "series": ["The ions of MCl3(NHtBu), in the gas", "The ions of HfCl3X, in the gas"], "method": {"structure": "The lowest form found of the neutral, a singlet, from starts that the learned potential OrbMol-v2 proposed. It was relaxed in ωB97X-D3(BJ), in PySCF.", "cross_section": "The binary-encounter-Bethe (BEB) model of Kim and Rudd (Phys. Rev. A 50, 3954), a formula with no fitted constant, on the binding and kinetic energies of Hartree–Fock orbitals from PySCF 2.15.1. Those are in def2-TZVP. The level with the largest share (98%) of the orbital that ωB97X-D3(BJ)'s ion lacks is moved to ωB97M-V's vertical ionisation energy, as is any that lies above that, and the others keep Hartree–Fock's energies, which are often too deep. The rates depend strongly on those levels, so they're rougher than the peak. It's the total over all the ions that a collision gives, but leaves out excitation followed by autoionisation. Orbitals of like energies are listed together. Atoms beyond Ne have that basis uncontracted, and SBKJC core potentials, after Huo and Kim (Chem. Phys. Lett. 319, 576). Ionisation from those cores is left out.", "on_G₀W₀'s_levels": "The same sum, on ωB97X-D3(BJ)'s orbitals in that basis, with their binding energies from PySCF's G₀W₀ (density-fitted, by analytic continuation), and with no level moved. Each estimates a band of the photoelectron spectrum, without spin–orbit coupling, though beyond about 20 eV a real band often breaks up into satellites. Levels that DFT puts deeper than 40 eV only keep DFT's energies, and are marked so. A level's make-up is Löwdin's, in the free atoms' orbitals.", "dipole_and_polarisability": "ωB97M-V without its VV10 term, in PySCF, with all electrons in x2c-TZVPPall and diffuse functions. The polarisability is the electronic part alone, from the dipole in small static fields."}, "checks_against_measurements": ["On 1 measured peak cross section of a transition metal's compound, BEB on Hartree–Fock's levels is off by 0.30 Å² (2.0%), but that is too few to judge. BEB on G₀W₀'s levels is off by 9.7%.", "The rates, and the cross sections away from the peak, aren't checked.", "On 23 measured first photoelectron bands of transition metals' compounds (mostly closed shells), G₀W₀ is off by a mean of 0.25 eV (2.6%) and at most 0.7 eV, which passes the limit of 5% that was set beforehand. Their deeper levels aren't checked.", "On 16 measured polarisabilities (of hydrides, halides, three metallocenes and OsO4), ωB97M-V is off by a mean of 0.31 Å³ (3.6%), which passes the limit of 6% that was set beforehand, as do its trends. It had no case like this one, so this counts as unchecked."], "vertical_ionisation_energy_eV": {"ωB97M-V": 9.34, "PBE0-D3(BJ)": 9.12, "r²SCAN-D4": 8.98, "B2GP-PLYP-D3(BJ)": 9.36}, "Hartree–Fock_orbitals_[binding_eV,kinetic_eV,electrons]": [[10.7, 40.1, 2, "moved to the ionisation energy"], [12.5, 24.7, 4], [12.8, 23.6, 2], [12.9, 32.8, 2], [13.1, 25.4, 2], [13.3, 22.8, 4], [13.6, 31.8, 2], [13.9, 33.2, 2], [14.0, 27.5, 4], [14.5, 27.8, 2], [14.6, 25.0, 2], [14.9, 29.9, 2], [15.3, 27.0, 2], [15.8, 28.7, 2], [17.1, 26.4, 2], [17.2, 29.5, 2], [18.1, 30.6, 2], [20.9, 37.4, 2], [25.9, 34.7, 4], [28.2, 42.5, 2], [29.2, 15.7, 6], [32.5, 43.6, 2], [46.6, 43.0, 6], [83.3, 33.2, 2], [306.0, 435.9, 8], [423.3, 601.9, 2]], "BEB_cross_section_Å²": {"10 eV": 0.0878, "12 eV": 0.366, "15 eV": 2.25, "20 eV": 8.02, "30 eV": 16.2, "50 eV": 23.0, "70 eV": 24.6, "100 eV": 24.0, "200 eV": 19.0, "500 eV": 11.1, "1000 eV": 6.73}, "its_peak": {"eV": 75, "Å²": 24.6}, "BEB_rate_coefficient_for_Maxwellian_electrons_m³_per_s": {"kT = 2 eV": {"value": 3.6e-16, "with_the_methods'_highest_and_lowest_ionisation_energies": [3.6e-16, 4.1e-16]}, "kT = 3 eV": {"value": 3.6e-15, "with_the_methods'_highest_and_lowest_ionisation_energies": [3.6e-15, 3.8e-15]}, "kT = 5 eV": {"value": 2.7e-14, "with_the_methods'_highest_and_lowest_ionisation_energies": [2.7e-14, 2.8e-14]}, "kT = 10 eV": {"value": 1.6e-13, "with_the_methods'_highest_and_lowest_ionisation_energies": [1.6e-13, 1.6e-13]}}, "on_G₀W₀'s_levels": {"G₀W₀_levels_[binding_eV,kinetic_eV,electrons,make-up]": [[9.6, 41.0, 2, "62% N 2p"], [11.7, 25.0, 4, "90% Cl 3p"], [11.9, 24.5, 2, "86% Cl 3p"], [11.9, 34.1, 2, "41% Cl 3p, 29% C 2p"], [12.4, 25.0, 6, "68% Cl 3p"], [12.6, 29.9, 2, "44% C 2p, 32% Cl 3p"], [12.9, 33.6, 2, "30% C 2p, 26% Cl 3p"], [13.0, 27.6, 4, "69% Cl 3p"], [13.6, 25.8, 2, "58% Cl 3p"], [13.8, 29.2, 4, "42% C 2p, 30% H 1s"], [14.3, 27.5, 2, "57% C 2p, 33% H 1s"], [14.7, 29.1, 2, "48% C 2p, 28% H 1s"], [15.8, 26.9, 2, "63% C 2p, 25% H 1s"], [15.9, 30.1, 2, "54% C 2p, 20% H 1s"], [16.6, 30.9, 2, "48% C 2p, 22% H 1s"], [18.9, 38.3, 2, "27% H 1s, 23% C 2p"], [22.8, 35.5, 4, "47% C 2s, 32% H 1s"], [24.4, 15.7, 6, "89% Cl 3s"], [24.4, 43.5, 2, "32% C 2s, 24% N 2s"], [27.7, 43.9, 2, "35% C 2s, 32% N 2s"], [42.3, 42.9, 6, "97% Hf 5p", "DFT's"], [74.5, 33.6, 2, "98% Hf 5s", "DFT's"], [280.1, 435.5, 8, "99% C 1s", "DFT's"], [392.2, 601.4, 2, "100% N 1s", "DFT's"]], "BEB_cross_section_Å²": {"10 eV": 0.0422, "12 eV": 0.376, "15 eV": 3.59, "20 eV": 10.3, "30 eV": 19.4, "50 eV": 26.6, "70 eV": 28.0, "100 eV": 27.0, "200 eV": 21.2, "500 eV": 12.3, "1000 eV": 7.4}, "its_peak": {"eV": 72, "Å²": 28.0}, "BEB_rate_coefficient_for_Maxwellian_electrons_m³_per_s": {"kT = 2 eV": 5e-16, "kT = 3 eV": 4.8e-15, "kT = 5 eV": 3.5e-14, "kT = 10 eV": 1.9e-13}, "agreement": "Its first level, at 9.65 eV, is 3% above ωB97M-V's vertical ionisation energy. Its peak is 14% above that on Hartree–Fock's levels, and its rate at kT = 3 eV is 35% above theirs."}, "in_ωB97M-V": {"dipole_moment_D": 3.5, "mean_polarisability_Å³": 20.6}, "atoms_in_ωB97X-D3(BJ)_Å": "Hf 0.000 0.000 0.000; Cl -2.248 -0.680 0.005; Cl 1.421 -1.859 -0.199; Cl 0.491 1.196 1.941; C -1.067 1.994 -3.377; C 0.125 1.143 -2.921; C 1.404 1.574 -3.648; C -0.155 -0.339 -3.190; N 0.310 1.307 -1.468; H -1.229 1.897 -4.463; H -1.985 1.680 -2.856; H -0.893 3.059 -3.153; H 1.298 1.449 -4.738; H 1.627 2.635 -3.449; H 2.261 0.972 -3.309; H -1.054 -0.680 -2.645; H 0.703 -0.964 -2.899; H -0.349 -0.513 -4.259; H 0.585 2.256 -1.233", "run_times": ["ωB97X-D3(BJ) relaxations of a neutral species, with its vibrations, and its single points in four functionals and with spin–orbit coupling, and its ions at that structure, its Hartree–Fock orbitals and its dipole in small fields, in PySCF (19 atoms): 1,463 s on 16 vCPUs (AMD EPYC).", "ωB97X-D3(BJ) single points of a neutral and its cation, with the neutral's Hartree–Fock orbitals and G0W0 levels, in PySCF (19 atoms): 234 s on 16 vCPUs (Intel Xeon)."]}